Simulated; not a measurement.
{"formula": "LaInO3", "space_group": "Pnma", "property": "point defect", "of": {"defect": "Mg on La's site"}, "method": {"name": "DD-RSH-CAM supercell at one k-point, with the atoms held where r²SCAN left them after a search in PBEsol, and corrected for its size", "program": "VASP 6.6.1, with our DFT code for the band gap and the permittivities, and pydefect 0.10.1 for the correction", "known_error": "Four deep acceptors' levels were 0.4 to 1.2 eV deeper than measured."}, "notes": ["Charges from +1 to −1 were calculated, in a supercell of 80 atoms whose images lie 11.5 Å apart. There, at one mean-value k-point, away from Γ, VASP relaxed eight defect structures with PBEsol, and then, with r²SCAN, the best at each charge that the defect held. A relaxation stops, often at its first step in the second functional, once it is predicted to gain under 4 meV more in the first or 8 meV in the second, and that gain is counted. One that runs out of steps may have up to 50 meV left. The size correction (after Kumagai and Oba) uses a static permittivity of 22 to 28 by axis.", "In our tests on nine oxides of Zn, Cd or main-group metals, DD-RSH-CAM's gap was always wider than the measured one, by 0.7 eV on average. So this gap may be too wide, and levels may lie nearer one edge or both than is given.", "The remaining notes are on the crystal's structure and ground state.", "The gap in r²SCAN is typically 20 to 30% too narrow, by our tests."], "caution": "Some of these results are doubtful; see the notes after them.", "structure": {"cell": {"a": 5.95, "b": 8.251, "c": 5.735}, "sites": [["La", "4c", 0.0533, 0.25, 0.4845], ["In", "4a", 0, 0, 0], ["O", "4c", 0.4552, 0.25, 0.6129], ["O", "8d", 0.1983, 0.5597, 0.696]], "relaxed_in": "r²SCAN", "starting_structure": "a measured one from the Crystallography Open Database"}, "values": {"host_band_gap_eV": 5.28, "stable_charges": [1, -1], "transition_levels": [{"charges": "+1/-1", "above_valence_band_eV": 1.46, "below_conduction_band_eV": 3.82}]}, "ground_state": {"method": "r²SCAN", "program": "our DFT code", "energy_above_hull_meV_per_atom": 0, "magnetic_order": "none"}, "notes_on_the_results": {"notes": ["VASP then ran DD-RSH-CAM on three of the defect's structures and on the perfect cell, with the atoms held. Those are the states that were stable in r²SCAN or might become so, and the hybrid hasn't tested any other charge. The valence-band top is the perfect cell's highest level, moved by r²SCAN's step from its k-point to the true top, and the gap of 5.3 eV is DD-RSH-CAM's by our DFT code. DD-RSH-CAM's share of exact exchange falls from 100% at short range to 22% at long range, which is the inverse of the crystal's electronic permittivity, and is half way between at 0.3 Å.", "As the Fermi level rises through the gap, the defect's charge goes from +1 to −1. (+1/−1) lies 1.46 eV above the valence-band top and 3.82 eV below the conduction-band bottom. It takes more than one electron at once (negative U), and there the charge 0 lies 0.19 eV higher.", "Counting from the valence-band top, the study from r²SCAN's energies, in HSE06's gap of 4.3 eV, has (+1/0) unsettled at 0.46 eV; (0/−1) at 0.77 eV. That puts (0/−1) 3.54 eV below HSE06's conduction-band bottom. That study's energy at a charge of 0 isn't plain r²SCAN's, whose self-interaction tends to spread a carrier. The trapped hole's energy is taken from its orbital, as calculated in the same structure without that carrier.", "At a charge of −1, it has 4 O at 2.02 to 2.32 Å, where La had 6 O at 2.38 to 2.72 Å (of which 2 O are now 3.37 Å away), and lies 0.4 Å off the site. At a charge of +1, it has 6 O at 2.10 to 2.28 Å, where La had 6 O at 2.38 to 2.72 Å, and lies 0.5 Å off the site, and 2 O atoms have moved 0.8 to 1.0 Å towards the defect's site.", "At a charge of +1, DD-RSH-CAM leaves a force of 1.6 eV/Å, net of any in the perfect cell, on an atom, so that state might gain up to some tenths of an eV by relaxing. With self-interaction taken out, the study in r²SCAN traps a hole 0.77 eV from the valence-band top, at a charge of 0. Methods can differ by half an eV or more on such a carrier, even on one structure.", "Places off the site weren't searched at a charge of −1, and so small an ion may lie lower at one. This Mg has no valence electron left to give once the defect's charge is −1, so at +1 the further holes are on the host's atoms, some of which may have formed a new bond. Only the nearest neighbours are listed, so longer bonds may be left out.", "The remaining notes are on the crystal's structure and ground state.", "Only estimates put some other structures of this formula higher, so one may still be lower. They rest partly on a stored DFT result in our DFT code's r²SCAN, and partly on structures that a learned potential relaxed, and DFT didn't."]}, "run_times": {"this_property": ["Our DFT code, r²SCAN DFPT permittivity and Born charges with their ground state (20 atoms, 36 k-points, further k-points of its own for the field's response): 65 s on 4 vCPUs (Intel Xeon).", "Our DFT code, RPA@r²SCAN dielectric matrix at one q-point with its ground state (20 atoms, 2 k-points, 1,174 empty bands, 150 eV screening cutoff): 25 s on 16 vCPUs (AMD EPYC).", "Our DFT code, DD-RSH-CAM single point (20 atoms, 24 k-points): 38 s on 16 vCPUs (AMD EPYC).", "Our DFT code, DD-RSH-CAM's screened stand-in single point with band energies (20 atoms, 24 k-points, bands at 2 k-points): 77 s on 16 vCPUs (AMD EPYC).", "Our DFT code, r²SCAN single point (20 atoms, 36 k-points): 11 s on 4 vCPUs (Intel Xeon 6975P-C).", "Our DFT code, HSE06 single point with band energies (20 atoms, 24 k-points, bands at 2 k-points): 52 s on 16 vCPUs (AMD EPYC).", "Our DFT code, r²SCAN single point with band energies (20 atoms, 64 k-points, bands at 4 k-points): 9 s on 4 vCPUs (AMD EPYC 9R45).", "Our DFT code, r²SCAN DFPT Γ-point phonons, permittivity and Born charges with their ground state (20 atoms, 36 k-points, further k-points of its own for the field's response): 1.9 min on 4 vCPUs (AMD EPYC 9R45).", "pydefect, finite-size charge corrections, 19 runs: 2 to 3 s each on 4 vCPUs (AMD EPYC), summing to 45 s.", "Its runs, timed or not, include those on the perfect crystal, and the semilocal search for the defect's structures."]}}